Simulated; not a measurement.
{"formula": "Ba2YbTaO6", "space_group": "R-3", "property": "refractive index and optical absorption", "method": {"name": "r²SCAN by independent particles, moved to HSE06's gap, without excitons, local fields, phonons or spin–orbit coupling", "program": "dft", "known_error": "We have no test on compounds of ytterbium, and in our tests on 54 other crystals with direct gaps over 1.2 eV, it missed the refractive index measured below the gap by 3% on average."}, "notes": ["Spin–orbit coupling, which is left out, splits a partly filled f shell, and may change the gap and this spectrum markedly.", "The onsets share the error of HSE06's gap. We have no test on such magnets, and in our tests on 44 magnetic insulators of 3d metals HSE06 missed the measured gap by 0.7 eV on average.", "Coordinates of k are in the reciprocal axes of the conventional cell.", "The remaining notes are on the crystal's structure and ground state.", "r²SCAN binds trivalent Yb too weakly, by about 0.6 eV for each Yb atom beyond its usual error, and divalent YbCl₂ by 0.4, in our tests against measurement. It also puts Yb's filled 4f levels too high, which narrows the gap of a compound of divalent Yb or closes it.", "Beside the open 4f shell of trivalent Ce, Eu or Yb, the gap in r²SCAN usually opens at the 4f levels, and was 4 to 8 times too narrow in our tests on five oxides.", "With spin–orbit coupling a gap in r²SCAN is usually too narrow, so it needn't be nearer the real one than the gap without.", "r²SCAN can choose the wrong magnetic order, or give one to a crystal that really has none."], "caution": "Some of these results are doubtful; see the notes after them.", "structure": {"cell": {"a": 5.946, "c": 14.504}, "sites": [["Ba", "6c", 0, 0, 0.2503], ["Yb", "3a", 0, 0, 0], ["Ta", "3b", 0, 0, 0.5], ["O", "18f", 0.0176, 0.4929, 0.2461]], "relaxed_in": "r²SCAN", "starting_structure": "a guess, made by putting other elements into another crystal's structure, and relaxing or resizing it with learned potentials"}, "values": {"refractive_index_at_long_wavelengths": 1.87, "electronic_permittivity": 3.5, "refractive_index_at_589_nm": 1.89, "birefringence_at_long_wavelengths": 0.001, "birefringence_at_589_nm": 0.001, "abbe_number": 66, "onset_of_direct_absorption_at_1_per_μm_eV": 5.03, "onset_above_band_gap_eV": 0.1, "onset_of_direct_absorption_at_10_per_μm_eV": 5.1, "direct_absorption_at_589_nm_per_μm": 0, "efficiency_of_an_ideal_solar_cell_0.5_μm_thick_by_direct_absorption_percent": 0.0}, "ground_state": {"method": "r²SCAN", "program": "dft", "energy_above_hull_meV_per_atom": 0, "magnetic_order": "ferromagnetic", "kind_of_order_is_decided_in_this_method": false}, "notes_on_the_results": {"notes": ["The shift to HSE06's gap, of 3.97 eV, is probably set by d or f levels. It would then be false for the other transitions, and this spectrum far from the real one.", "Every transition is moved up by 3.97 eV, which makes the least direct gap 5.03 eV, as in HSE06. The band gap in HSE06 is 4.92 eV, and without phonons nothing is absorbed between the two.", "The transition across r²SCAN's least direct gap, at a point near k = (0, 0.19, 0.15), is forbidden or nearly so: its Kane energy 2|p|²/m is under 0.01 eV. No transition at that point up to 3.0 eV higher has a mean Kane energy of 1 eV. But absorption is strong just above that gap, so the transition across the least direct gap doesn't describe the edge.", "The polarisations' onsets lie close together: their spread, from where one reaches 1 per μm to where all do, is 0.01 eV.", "Up to 12 eV, the mean ε₂, smoothed by 0.1 eV, has 5 peaks, of which the lowest in energy and the most prominent are 0.45 at 5.1 eV, 0.35 at 6.9 eV, 5.5 at 9.9 eV and 4.7 at 11.2 eV.", "The shift exceeds the gap that it corrects, so the strength of the absorption near the edge is uncertain. Where that absorption is strong, the index is uncertain too, even at long wavelengths. In a magnet one shift for all transitions is crude, and those within an ion's own shell, which colour many such crystals, are missing. r²SCAN misplaces the f levels of Yb, so the transitions from or to them are unreliable.", "The remaining notes are on the crystal's structure and ground state.", "The crystal's relaxation began in space group I4/m with 10 atoms in the primitive cell, and didn't keep that symmetry.", "The magnetic order is undecided, since the lowest states are too close to rank with confidence.", "The gap depends on the order: in r²SCAN and on the same k-points, another state, with opposed spins and no net moment, has a gap that is 0.11 eV wider.", "The starting and relaxed structures are both distorted forms of one more symmetric crystal, but about different axes of it. The given structure, and any values by direction, are those of one domain of that distortion. A mixture of domains, or warmth, could average the distortion out."]}, "run_times": {"this_property": ["HSE06 single point with band energies, with its SCF unconverged (10 atoms, 60 k-points, bands at 9 k-points, spin-polarised): 69 s on 16 vCPUs (Intel Xeon).", "HSE06 single point with band energies (10 atoms, 60 k-points, bands at 9 k-points, spin-polarised): 14 min on 16 vCPUs (Intel Xeon).", "r²SCAN single point with independent-particle optics, 2 runs (10 atoms, 7×7×7 k-mesh, spin-polarised): 2.2 min (1 k-point for the optics, 34 empty bands) and 19 min (52 empty bands, k·p interpolation between the k-points) on 16 vCPUs (Intel Xeon).", "Together these used 9.7 vCPU-hours."]}}